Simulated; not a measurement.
{"formula": "Hf2Co3Ru", "space_group": "R-3m", "property": "plasma frequency and Fermi velocity", "method": {"name": "r²SCAN", "program": "The DFT code and BoltzTraP2 26.3.1", "known_error": "In our tests on 28 metals, its plasma frequencies missed the measured ones by 13% in the median and were mostly too high, most of all in the magnets Fe and FeSn, at 1.7 and 2.6 times the measured."}, "notes": ["BoltzTraP2 interpolated the bands from 264 irreducible k-points. The sums over the Fermi surface are at 300 K, without spin–orbit coupling. The plasma frequency is Drude's, unscreened. All electrons are taken to have one mean free path λ, which isn't calculated. Correlations that make electrons heavier are left out.", "These are the figures of the magnetic order that is given, and can change much with that order.", "The remaining notes are on the crystal's structure and ground state.", "r²SCAN puts the magnetic metals Cr, Fe and Co too low in energy beside many of their compounds, so one that has been made can seem unstable, most of all where that element is among its competing phases.", "r²SCAN can give a metal moments that are too large, or that the real one lacks, and can choose the wrong order."], "values": {"plasma_frequency_eV": 3.76, "rms_fermi_velocity_1e5_m_per_s": 3.03, "resistivity_times_mean_free_path_1e-16_ohm_m2": 12.0, "lowest_plasma_frequency_eV": 3.66, "highest_plasma_frequency_eV": 3.95, "resistivity_times_mean_free_path_along_best_axis_1e-16_ohm_m2": 10.5, "resistivity_times_mean_free_path_along_worst_axis_1e-16_ohm_m2": 12.8, "spin_polarisation_of_current_percent": 31}, "structure": {"cell": {"a": 4.888, "c": 12.524}, "sites": [["Hf", "6c", 0, 0, 0.3773], ["Ru", "3a", 0, 0, 0], ["Co", "9d", 0.5, 0, 0.5]], "relaxed_in": "r²SCAN", "starting_structure": "a guess, made by putting other elements into a known structure and scaling its cell"}, "ground_state": {"method": "r²SCAN", "program": "dft", "energy_above_hull_meV_per_atom": 123, "magnetic_order": "ferromagnetic"}, "notes_on_the_results": {"notes": ["The plasma frequency is 3.66 eV in the ab plane and 3.95 along c, with a root mean square of 3.76.", "The resistivity times λ is 12.8 × 10⁻¹⁶ Ω m² in the ab plane and 10.5 along c, with a harmonic mean of 12.0.", "The mean plasma frequency is 3.04 eV for the majority spin and 2.20 eV for the minority spin, which add in squares. In these sums the two spins have 0.28 and 0.57 states per eV and atom, with root-mean-square velocities of 4.28 and 2.17 × 10⁵ m/s. With one relaxation time, the current's spin polarisation is 31%, in favour of the majority spin."]}, "run_times": {"this_property": ["r²SCAN single point with band energies, 3 runs (6 atoms, 1,024 k-points, spin-polarised): from 12 s (bands at 111 k-points) to 18 s (bands at 320 k-points) on 16 vCPUs (AMD EPYC), summing to 42 s.", "BoltzTraP2, band interpolation and Boltzmann transport, 2 runs (6 atoms): 5 s (12 bands, 111 irreducible k-points) and 7 s (13 bands, 264 irreducible k-points) on 4 vCPUs (AMD EPYC).", "Together these used 12 vCPU-minutes."]}}